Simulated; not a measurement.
{"formula": "Ca2InTaO6", "space_group": "P2_1/c", "property": "band gap", "method": {"name": "HSE06, without phonons or spin–orbit coupling, but for the values that name the coupling", "program": "dft"}, "notes": ["The change that spin–orbit coupling makes to the gap is from HSE06 made self-consistent with it.", "Coordinates of k are in the reciprocal axes of the conventional cell."], "structure": {"cell": {"a": 5.514, "b": 5.718, "c": 9.634, "beta": 124.73}, "sites": [["Ca", "4e", 0.2329, 0.0544, 0.7472], ["In", "2a", 0, 0, 0], ["Ta", "2d", 0.5, 0, 0.5], ["O", "4e", 0.157, 0.1898, 0.4488], ["O", "4e", 0.2549, 0.7126, 0.4404], ["O", "4e", 0.3667, 0.0405, 0.2611]], "relaxed_in": "r²SCAN", "starting_structure": "a calculated one from the Materials Project"}, "values": {"band_gap_eV": 5.66, "gap_type": "indirect", "valence_top_at": "zone-boundary point k = (0.5, 0, 0)", "conduction_bottom_at": "Γ", "least_direct_gap_eV": 5.85, "least_direct_gap_at": "Γ", "band_gap_with_spin_orbit_eV": 5.62, "least_direct_gap_with_spin_orbit_eV": 5.82}, "ground_state": {"method": "r²SCAN", "program": "dft", "energy_above_hull_meV_per_atom": 0, "band_gap_eV": 4.61, "band_gap_with_spin_orbit_eV": 4.59, "magnetic_order": "none"}, "notes_on_the_results": {"on_the_method": {"known_error": "In our tests on 35 oxides of early transition metals to which it gave over 4 eV, HSE06's gap was always wider than the measured one, mostly an edge of absorption, by 1.0 eV on average."}}, "run_times": {"this_property": ["HSE06 single point with band energies, 2 runs (20 atoms): 17 s (18 k-points, bands at 1 k-point) and 30 s (24 k-points, bands at 6 k-points) on 16 vCPUs (AMD EPYC).", "HSE06+SOC single point with band energies (20 atoms, 18 k-points, bands at 1 k-point): 2.6 min on 16 vCPUs (AMD EPYC).", "Together these used 55 vCPU-minutes."]}}